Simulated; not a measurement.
{"series": "Atoms on a site of Pt, beside an adatom of H, in monolayer PtSe₂", "what_changes": "what is put in", "about": "These values are gathered from the members' own records, and the series may have further members that aren't given here. A pair of members is compared in the methods that have both. The methods disagree on it if two put it in opposite orders, each by more than any stated margin, and it's otherwise too close to tell if one is within that margin. Signs are counted likewise. A percentage is null where the mean size is within the margin. Agreement between methods doesn't show that they're right.", "quantities": [{"quantity": "the neutral defect's formation energy, with every element from its own phase, in eV", "methods_and_checks": ["Plane-wave DFT, of single defects or pairs in free-standing monolayers, in cells of 72 to 252 sites at Γ, with no spin–orbit coupling. Each charge's lowest shape and spin was searched for, and charged cells are corrected to a lone defect. HSE06, r²SCAN+rVV10 and rev-vdW-DF2 are relaxed on their own lattices. The screened hybrid, whose exact exchange follows the sheet's screening, is a single point on HSE06's structure. X_Y is X on a site of Y, v a vacancy, ad an adatom and i an interstitial. The levels missed their lab check, by about 15% of the gap against 12 that were measured on substrates, and ordered those no better than chance. HSE06's type of doping was right in 24 of 26 cases. No formation energy was checked against a measurement."], "members": [{"member": "v_Pt–H_ad", "note": "Its reservoir is a metal that HSE06 suits poorly. The defect overlaps its images, so this value depends on the cell's size. In r²SCAN+rVV10 it moves by +0.26 eV from Γ to the zone's boundary. At the charge 0 the same atoms were 0.2 eV lower as another defect, in HSE06, which isn't counted.", "HSE06": 3.63, "r²SCAN+rVV10": 3.23, "rev-vdW-DF2": 2.86}, {"member": "V_Pt–H_ad", "note": "Its reservoir is a metal that HSE06 suits poorly. At the charge 0, r²SCAN+rVV10 has another shape or spin than HSE06, and rev-vdW-DF2 starts from that.", "HSE06": -0.78, "r²SCAN+rVV10": -0.49, "rev-vdW-DF2": -0.02}, {"member": "Cr_Pt–H_ad", "note": "Its reservoir is a metal that HSE06 suits poorly.", "HSE06": -0.14, "r²SCAN+rVV10": -0.25, "rev-vdW-DF2": 0.44}, {"member": "Fe_Pt–H_ad", "note": "Its reservoir is a metal that HSE06 suits poorly.", "HSE06": 0.75, "r²SCAN+rVV10": 0.92, "rev-vdW-DF2": 1.37}, {"member": "Co_Pt–H_ad", "note": "Its reservoir is a metal that HSE06 suits poorly. At the charge 0, r²SCAN+rVV10 has another shape or spin than HSE06, and rev-vdW-DF2 starts from that.", "HSE06": 0.92, "r²SCAN+rVV10": 0.95, "rev-vdW-DF2": 0.91}, {"member": "Ni_Pt–H_ad", "note": "Its reservoir is a metal that HSE06 suits poorly.", "HSE06": 0.88, "r²SCAN+rVV10": 0.82, "rev-vdW-DF2": 0.93}, {"member": "Cu_Pt–H_ad", "note": "Its reservoir is a metal that HSE06 suits poorly.", "HSE06": 1.9, "r²SCAN+rVV10": 1.5, "rev-vdW-DF2": 1.45}, {"member": "Nb_Pt–H_ad", "note": "Its reservoir is a metal that HSE06 suits poorly. At the charge 0 the same atoms were 0.2 eV lower as another defect, in HSE06, which isn't counted.", "HSE06": -0.21, "r²SCAN+rVV10": -0.45, "rev-vdW-DF2": -0.31}, {"member": "Ru_Pt–H_ad", "note": "Its reservoir is a metal that HSE06 suits poorly. At the charge 0, r²SCAN+rVV10 has another shape or spin than HSE06, and rev-vdW-DF2 starts from that.", "HSE06": 1.16, "r²SCAN+rVV10": 1.37, "rev-vdW-DF2": 1.4}, {"member": "Rh_Pt–H_ad", "note": "Its reservoir is a metal that HSE06 suits poorly.", "HSE06": 0.19, "r²SCAN+rVV10": 0.48, "rev-vdW-DF2": 0.59}, {"member": "Pd_Pt–H_ad", "note": "Its reservoir is a metal that HSE06 suits poorly.", "HSE06": 1.08, "r²SCAN+rVV10": 1.03, "rev-vdW-DF2": 1.02}, {"member": "Ag_Pt–H_ad", "note": "Its reservoir is a metal that HSE06 suits poorly.", "HSE06": 2.49, "r²SCAN+rVV10": 2.04, "rev-vdW-DF2": 1.9}, {"member": "Hf_Pt–H_ad", "note": "Its reservoir is a metal that HSE06 suits poorly.", "HSE06": -1.69, "r²SCAN+rVV10": -1.92, "rev-vdW-DF2": -1.56}, {"member": "Ta_Pt–H_ad", "note": "Its reservoir is a metal that HSE06 suits poorly. At the charge 0 the same atoms were 0.2 eV lower as another defect, in HSE06, which isn't counted.", "HSE06": -0.22, "r²SCAN+rVV10": -0.41, "rev-vdW-DF2": -0.3}, {"member": "W_Pt–H_ad", "note": "Its reservoir is a metal that HSE06 suits poorly.", "HSE06": 1.77, "r²SCAN+rVV10": 1.56, "rev-vdW-DF2": 1.56}, {"member": "Re_Pt–H_ad", "note": "Its reservoir is a metal that HSE06 suits poorly.", "HSE06": 1.62, "r²SCAN+rVV10": 1.59, "rev-vdW-DF2": 1.76}, {"member": "Os_Pt–H_ad", "note": "Its reservoir is a metal that HSE06 suits poorly.", "HSE06": 1.84, "r²SCAN+rVV10": 1.82, "rev-vdW-DF2": 1.81}, {"member": "Ir_Pt–H_ad", "note": "Its reservoir is a metal that HSE06 suits poorly. At the charge 0, r²SCAN+rVV10 has another shape or spin than HSE06, and rev-vdW-DF2 starts from that.", "HSE06": 0.65, "r²SCAN+rVV10": 0.85, "rev-vdW-DF2": 0.86}, {"member": "Au_Pt–H_ad", "note": "Its reservoir is a metal that HSE06 suits poorly.", "HSE06": 1.98, "r²SCAN+rVV10": 1.7, "rev-vdW-DF2": 1.55}], "agreement": {"margin": 0.1, "all methods": {"on_each_member's_sign": {"agree": 17, "disagree": 1, "too_close_to_tell": 1}, "on_each_pair's_order": {"agree": 142, "disagree": 10, "too_close_to_tell": 19}}, "r²SCAN+rVV10 against HSE06": {"on_each_member's_sign": {"agree": 19, "disagree": 0}, "on_each_pair's_order": {"agree": 151, "disagree": 1, "too_close_to_tell": 19}, "mean_difference": -0.0779, "mean_absolute_difference_as_percent_of_the_mean_size": 16.2, "mean_absolute_difference_in_changes_between_members_as_percent_of_their_mean_size": 19.1}, "rev-vdW-DF2 against HSE06": {"on_each_member's_sign": {"agree": 17, "disagree": 1, "too_close_to_tell": 1}, "on_each_pair's_order": {"agree": 143, "disagree": 10, "too_close_to_tell": 18}, "mean_difference": 0.0211, "mean_absolute_difference_as_percent_of_the_mean_size": 24.5, "mean_absolute_difference_in_changes_between_members_as_percent_of_their_mean_size": 32.9}}}, {"quantity": "the (+1/0) level, in eV above the middle of each method's own gap", "methods_and_checks": ["Plane-wave DFT, of single defects or pairs in free-standing monolayers, in cells of 72 to 252 sites at Γ, with no spin–orbit coupling. Each charge's lowest shape and spin was searched for, and charged cells are corrected to a lone defect. HSE06, r²SCAN+rVV10 and rev-vdW-DF2 are relaxed on their own lattices. The screened hybrid, whose exact exchange follows the sheet's screening, is a single point on HSE06's structure. X_Y is X on a site of Y, v a vacancy, ad an adatom and i an interstitial. The levels missed their lab check, by about 15% of the gap against 12 that were measured on substrates, and ordered those no better than chance. HSE06's type of doping was right in 24 of 26 cases. No formation energy was checked against a measurement."], "members": [{"member": "v_Pt–H_ad", "note": "HSE06's gap is 1.98 eV. At the charge +1, r²SCAN+rVV10 has another shape or spin than HSE06, and rev-vdW-DF2 starts from that. At the charge 0 the same atoms were 0.2 eV lower as another defect, in HSE06, which isn't counted.", "HSE06": -0.18, "screened hybrid": -0.23, "r²SCAN+rVV10": -0.16, "rev-vdW-DF2": -0.11}, {"member": "V_Pt–H_ad", "note": "HSE06's gap is 1.98 eV. At the charge 0, r²SCAN+rVV10 has another shape or spin than HSE06, and rev-vdW-DF2 starts from that.", "HSE06": -0.49, "screened hybrid": -0.21, "r²SCAN+rVV10": -0.23, "rev-vdW-DF2": -0.13}, {"member": "Cr_Pt–H_ad", "note": "HSE06's gap is 1.98 eV.", "HSE06": -1.12, "screened hybrid": -1.0, "r²SCAN+rVV10": -0.93, "rev-vdW-DF2": -0.57}, {"member": "Fe_Pt–H_ad", "note": "HSE06's gap is 1.98 eV.", "HSE06": -0.8, "screened hybrid": -0.57, "r²SCAN+rVV10": -0.47, "rev-vdW-DF2": -0.17}, {"member": "Co_Pt–H_ad", "note": "HSE06's gap is 1.98 eV. At the charge +1, r²SCAN+rVV10 has another shape or spin than HSE06, and rev-vdW-DF2 starts from that. At the charge 0, r²SCAN+rVV10 has another shape or spin than HSE06, and rev-vdW-DF2 starts from that.", "HSE06": -1.04, "screened hybrid": -0.92, "r²SCAN+rVV10": -0.96, "rev-vdW-DF2": -0.96}, {"member": "Ni_Pt–H_ad", "note": "HSE06's gap is 1.98 eV.", "HSE06": -1.06, "screened hybrid": -0.98, "r²SCAN+rVV10": -0.86, "rev-vdW-DF2": -0.67}, {"member": "Cu_Pt–H_ad", "note": "HSE06's gap is 1.98 eV.", "HSE06": -0.88, "screened hybrid": -0.8, "r²SCAN+rVV10": -0.79, "rev-vdW-DF2": -0.72}, {"member": "Nb_Pt–H_ad", "note": "HSE06's gap is 1.98 eV. At the charge 0 the same atoms were 0.2 eV lower as another defect, in HSE06, which isn't counted.", "HSE06": -0.22, "screened hybrid": -0.2, "r²SCAN+rVV10": -0.29, "rev-vdW-DF2": -0.39}, {"member": "Ru_Pt–H_ad", "note": "HSE06's gap is 1.98 eV. At the charge +1, r²SCAN+rVV10 has another shape or spin than HSE06, and rev-vdW-DF2 starts from that. At the charge 0, r²SCAN+rVV10 has another shape or spin than HSE06, and rev-vdW-DF2 starts from that.", "HSE06": -0.89, "screened hybrid": -0.72, "r²SCAN+rVV10": -0.73, "rev-vdW-DF2": -0.82}, {"member": "Rh_Pt–H_ad", "note": "HSE06's gap is 1.98 eV.", "HSE06": -1.18, "screened hybrid": -1.08, "r²SCAN+rVV10": -1.01, "rev-vdW-DF2": -0.9}, {"member": "Pd_Pt–H_ad", "note": "HSE06's gap is 1.98 eV.", "HSE06": -0.67, "screened hybrid": -0.61, "r²SCAN+rVV10": -0.61, "rev-vdW-DF2": -0.52}, {"member": "Ag_Pt–H_ad", "note": "HSE06's gap is 1.98 eV.", "HSE06": -0.8, "screened hybrid": -0.72, "r²SCAN+rVV10": -0.72, "rev-vdW-DF2": -0.67}, {"member": "Hf_Pt–H_ad", "note": "HSE06's gap is 1.98 eV.", "HSE06": 0.17, "screened hybrid": 0.19, "r²SCAN+rVV10": 0.17, "rev-vdW-DF2": 0.22}, {"member": "Ta_Pt–H_ad", "note": "HSE06's gap is 1.98 eV. At the charge 0 the same atoms were 0.2 eV lower as another defect, in HSE06, which isn't counted.", "HSE06": -0.55, "screened hybrid": -0.49, "r²SCAN+rVV10": -0.48, "rev-vdW-DF2": -0.48}, {"member": "W_Pt–H_ad", "note": "HSE06's gap is 1.98 eV.", "HSE06": -0.32, "screened hybrid": -0.25, "r²SCAN+rVV10": -0.22, "rev-vdW-DF2": -0.06}, {"member": "Re_Pt–H_ad", "note": "HSE06's gap is 1.98 eV.", "HSE06": -0.78, "screened hybrid": -0.77, "r²SCAN+rVV10": -0.83, "rev-vdW-DF2": -0.97}, {"member": "Os_Pt–H_ad", "note": "HSE06's gap is 1.98 eV. At the charge +1, r²SCAN+rVV10 has another shape or spin than HSE06, and rev-vdW-DF2 starts from that.", "HSE06": -0.99, "screened hybrid": -0.97, "r²SCAN+rVV10": -0.83, "rev-vdW-DF2": -0.72}, {"member": "Ir_Pt–H_ad", "note": "HSE06's gap is 1.98 eV. At the charge 0, r²SCAN+rVV10 has another shape or spin than HSE06, and rev-vdW-DF2 starts from that.", "HSE06": -1.17, "screened hybrid": -1.05, "r²SCAN+rVV10": -1.02, "rev-vdW-DF2": -0.97}, {"member": "Au_Pt–H_ad", "note": "HSE06's gap is 1.98 eV.", "HSE06": -0.71, "screened hybrid": -0.63, "r²SCAN+rVV10": -0.64, "rev-vdW-DF2": -0.6}], "agreement": {"margin": 0.1, "all methods": {"on_each_member's_sign": {"agree": 18, "disagree": 0, "too_close_to_tell": 1}, "on_each_pair's_order": {"agree": 108, "disagree": 12, "too_close_to_tell": 51}}, "screened hybrid against HSE06": {"on_each_member's_sign": {"agree": 19, "disagree": 0}, "on_each_pair's_order": {"agree": 134, "disagree": 0, "too_close_to_tell": 37}, "mean_difference": 0.0879, "mean_absolute_difference_as_percent_of_the_mean_size": 12.6, "mean_absolute_difference_in_changes_between_members_as_percent_of_their_mean_size": 20.0}, "r²SCAN+rVV10 against HSE06": {"on_each_member's_sign": {"agree": 19, "disagree": 0}, "on_each_pair's_order": {"agree": 130, "disagree": 1, "too_close_to_tell": 40}, "mean_difference": 0.109, "mean_absolute_difference_as_percent_of_the_mean_size": 16.5, "mean_absolute_difference_in_changes_between_members_as_percent_of_their_mean_size": 27.1}, "rev-vdW-DF2 against HSE06": {"on_each_member's_sign": {"agree": 18, "disagree": 0, "too_close_to_tell": 1}, "on_each_pair's_order": {"agree": 112, "disagree": 12, "too_close_to_tell": 47}, "mean_difference": 0.183, "mean_absolute_difference_as_percent_of_the_mean_size": 29.9, "mean_absolute_difference_in_changes_between_members_as_percent_of_their_mean_size": 54.7}}}, {"quantity": "the (0/-1) level, in eV above the middle of each method's own gap", "methods_and_checks": ["Plane-wave DFT, of single defects or pairs in free-standing monolayers, in cells of 72 to 252 sites at Γ, with no spin–orbit coupling. Each charge's lowest shape and spin was searched for, and charged cells are corrected to a lone defect. HSE06, r²SCAN+rVV10 and rev-vdW-DF2 are relaxed on their own lattices. The screened hybrid, whose exact exchange follows the sheet's screening, is a single point on HSE06's structure. X_Y is X on a site of Y, v a vacancy, ad an adatom and i an interstitial. The levels missed their lab check, by about 15% of the gap against 12 that were measured on substrates, and ordered those no better than chance. HSE06's type of doping was right in 24 of 26 cases. No formation energy was checked against a measurement."], "members": [{"member": "v_Pt–H_ad", "note": "HSE06's gap is 1.98 eV. The defect overlaps its images, so this value depends on the cell's size. In r²SCAN+rVV10 it moves by -0.18 eV from Γ to the zone's boundary. At the charge 0 the same atoms were 0.2 eV lower as another defect, in HSE06, which isn't counted.", "HSE06": 0.42, "screened hybrid": 0.5, "r²SCAN+rVV10": 0.51, "rev-vdW-DF2": 0.62}, {"member": "V_Pt–H_ad", "note": "HSE06's gap is 1.98 eV. At the charge 0, r²SCAN+rVV10 has another shape or spin than HSE06, and rev-vdW-DF2 starts from that.", "HSE06": 0.71, "screened hybrid": 0.75, "r²SCAN+rVV10": 0.84, "rev-vdW-DF2": 1.03}, {"member": "Cr_Pt–H_ad", "note": "HSE06's gap is 1.98 eV.", "HSE06": 0.75, "screened hybrid": 0.76, "r²SCAN+rVV10": 0.75, "rev-vdW-DF2": 0.77}, {"member": "Fe_Pt–H_ad", "note": "HSE06's gap is 1.98 eV.", "HSE06": 0.54, "screened hybrid": 0.83, "r²SCAN+rVV10": 0.82, "rev-vdW-DF2": 0.69}, {"member": "Co_Pt–H_ad", "note": "HSE06's gap is 1.98 eV. At the charge 0, r²SCAN+rVV10 has another shape or spin than HSE06, and rev-vdW-DF2 starts from that. At the charge -1, r²SCAN+rVV10 has another shape or spin than HSE06, and rev-vdW-DF2 starts from that.", "HSE06": 0.34, "screened hybrid": 0.6, "r²SCAN+rVV10": 0.65, "rev-vdW-DF2": 0.71}, {"member": "Ni_Pt–H_ad", "note": "HSE06's gap is 1.98 eV.", "HSE06": 0.38, "screened hybrid": 0.64, "r²SCAN+rVV10": 0.74, "rev-vdW-DF2": 0.92}, {"member": "Cu_Pt–H_ad", "note": "HSE06's gap is 1.98 eV.", "HSE06": 0.33, "screened hybrid": 0.49, "r²SCAN+rVV10": 0.5, "rev-vdW-DF2": 0.56}, {"member": "Nb_Pt–H_ad", "note": "HSE06's gap is 1.98 eV. At the charge -1, r²SCAN+rVV10 has another shape or spin than HSE06, and rev-vdW-DF2 starts from that. At the charge 0 the same atoms were 0.2 eV lower as another defect, in HSE06, which isn't counted.", "HSE06": 0.91, "screened hybrid": 0.96, "r²SCAN+rVV10": 0.93, "rev-vdW-DF2": 0.88}, {"member": "Ru_Pt–H_ad", "note": "HSE06's gap is 1.98 eV. At the charge 0, r²SCAN+rVV10 has another shape or spin than HSE06, and rev-vdW-DF2 starts from that.", "HSE06": 0.01, "screened hybrid": 0.01, "r²SCAN+rVV10": 0.03, "rev-vdW-DF2": 0.08}, {"member": "Rh_Pt–H_ad", "note": "HSE06's gap is 1.98 eV.", "HSE06": 0.73, "screened hybrid": 0.73, "r²SCAN+rVV10": 0.71, "rev-vdW-DF2": 0.73}, {"member": "Pd_Pt–H_ad", "note": "HSE06's gap is 1.98 eV.", "HSE06": 0.52, "screened hybrid": 0.61, "r²SCAN+rVV10": 0.57, "rev-vdW-DF2": 0.52}, {"member": "Ag_Pt–H_ad", "note": "HSE06's gap is 1.98 eV.", "HSE06": 0.41, "screened hybrid": 0.5, "r²SCAN+rVV10": 0.5, "rev-vdW-DF2": 0.54}, {"member": "Hf_Pt–H_ad", "note": "HSE06's gap is 1.98 eV.", "HSE06": 0.5, "screened hybrid": 0.57, "r²SCAN+rVV10": 0.52, "rev-vdW-DF2": 0.46}, {"member": "Ta_Pt–H_ad", "note": "HSE06's gap is 1.98 eV. The defect overlaps its images, so this value depends on the cell's size. In r²SCAN+rVV10 it moves by +0.16 eV from Γ to the zone's boundary. At the charge 0 the same atoms were 0.2 eV lower as another defect, in HSE06, which isn't counted.", "HSE06": 0.97, "screened hybrid": 0.98, "r²SCAN+rVV10": 0.94, "rev-vdW-DF2": 0.89}, {"member": "W_Pt–H_ad", "note": "HSE06's gap is 1.98 eV.", "HSE06": 0.43, "screened hybrid": 0.48, "r²SCAN+rVV10": 0.49, "rev-vdW-DF2": 0.57}, {"member": "Re_Pt–H_ad", "note": "HSE06's gap is 1.98 eV.", "HSE06": 0.68, "screened hybrid": 0.74, "r²SCAN+rVV10": 0.68, "rev-vdW-DF2": 0.56}, {"member": "Os_Pt–H_ad", "note": "HSE06's gap is 1.98 eV.", "HSE06": 0.02, "screened hybrid": 0.12, "r²SCAN+rVV10": 0.14, "rev-vdW-DF2": 0.16}, {"member": "Ir_Pt–H_ad", "note": "HSE06's gap is 1.98 eV. At the charge 0, r²SCAN+rVV10 has another shape or spin than HSE06, and rev-vdW-DF2 starts from that. At the charge -1, r²SCAN+rVV10 has another shape or spin than HSE06, and rev-vdW-DF2 starts from that.", "HSE06": 0.7, "screened hybrid": 0.69, "r²SCAN+rVV10": 0.69, "rev-vdW-DF2": 0.75}, {"member": "Au_Pt–H_ad", "note": "HSE06's gap is 1.98 eV. The defect overlaps its images, so this value depends on the cell's size. In r²SCAN+rVV10 it moves by +0.12 eV from Γ to the zone's boundary.", "HSE06": 0.96, "screened hybrid": 0.97, "r²SCAN+rVV10": 0.91, "rev-vdW-DF2": 0.84}], "agreement": {"margin": 0.1, "all methods": {"on_each_member's_sign": {"agree": 17, "disagree": 0, "too_close_to_tell": 2}, "on_each_pair's_order": {"agree": 94, "disagree": 16, "too_close_to_tell": 61}}, "screened hybrid against HSE06": {"on_each_member's_sign": {"agree": 17, "disagree": 0, "too_close_to_tell": 2}, "on_each_pair's_order": {"agree": 119, "disagree": 1, "too_close_to_tell": 51}, "mean_difference": 0.0853, "mean_absolute_difference_as_percent_of_the_mean_size": 15.9, "mean_absolute_difference_in_changes_between_members_as_percent_of_their_mean_size": 31.5}, "r²SCAN+rVV10 against HSE06": {"on_each_member's_sign": {"agree": 17, "disagree": 0, "too_close_to_tell": 2}, "on_each_pair's_order": {"agree": 108, "disagree": 6, "too_close_to_tell": 57}, "mean_difference": 0.0847, "mean_absolute_difference_as_percent_of_the_mean_size": 17.7, "mean_absolute_difference_in_changes_between_members_as_percent_of_their_mean_size": 41.1}, "rev-vdW-DF2 against HSE06": {"on_each_member's_sign": {"agree": 17, "disagree": 0, "too_close_to_tell": 2}, "on_each_pair's_order": {"agree": 98, "disagree": 14, "too_close_to_tell": 59}, "mean_difference": 0.104, "mean_absolute_difference_as_percent_of_the_mean_size": 26.7, "mean_absolute_difference_in_changes_between_members_as_percent_of_their_mean_size": 62.1}}}]}